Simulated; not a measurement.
{"formula": "Hf3N4", "space_group": "Pnma", "property": "refractive index and optical absorption", "method": {"name": "r²SCAN by independent particles, moved to HSE06's gap, without excitons, local fields, phonons or spin–orbit coupling", "program": "dft", "known_error": "In our tests on 54 crystals with direct gaps over 1.2 eV, it missed the refractive index measured below the gap by 3% on average, while Abbe numbers were about a quarter too high, and absorption near the edge was often only half the measured."}, "notes": ["The onsets share the error of HSE06's gap. In our tests on 150 semiconductors to which it gave 1 to 4 eV, HSE06 missed the measured gap by 0.3 eV on average, and was up to about 1 eV too narrow in ionic ones.", "The remaining notes are on the crystal's structure and ground state.", "The gap in r²SCAN is typically 20 to 30% too narrow, by our tests."], "caution": "Some of these results are doubtful; see the notes after them.", "structure": {"cell": {"a": 9.796, "b": 3.235, "c": 10.687}, "sites": [["Hf", "4c", 0.0696, 0.25, 0.125], ["Hf", "4c", 0.1061, 0.25, 0.5933], ["Hf", "4c", 0.2271, 0.25, 0.854], ["N", "4c", 0.0088, 0.25, 0.7754], ["N", "4c", 0.2611, 0.25, 0.2152], ["N", "4c", 0.3586, 0.25, 0.4824], ["N", "4c", 0.3966, 0.25, 0.9705]], "relaxed_in": "r²SCAN", "starting_structure": "a calculated one from the Open Quantum Materials Database"}, "values": {"refractive_index_at_long_wavelengths": 2.84, "electronic_permittivity": 8.09, "refractive_index_at_589_nm": 3.07, "refractive_index_at_589_nm_by_polarisation": {"along a": 2.96, "along b": 3.1, "along c": 3.14}, "birefringence_at_long_wavelengths": 0.123, "birefringence_at_589_nm": 0.174, "abbe_number": null, "onset_of_direct_absorption_at_1_per_μm_eV": 2.39, "onset_above_band_gap_eV": 0.46, "onset_of_direct_absorption_at_10_per_μm_eV": 3.43, "direct_absorption_at_589_nm_per_μm": 0.11, "efficiency_of_an_ideal_solar_cell_0.5_μm_thick_by_direct_absorption_percent": 12.7}, "ground_state": {"method": "r²SCAN", "program": "dft", "energy_above_hull_meV_per_atom": 0, "magnetic_order": "none"}, "notes_on_the_results": {"notes": ["Every transition is moved up by 0.56 eV, which makes the least direct gap 1.93 eV, as in HSE06. That is also its band gap.", "The transition across r²SCAN's least direct gap, at Γ, is forbidden or nearly so: its Kane energy 2|p|²/m is under 0.01 eV. The first transition at that point whose mean Kane energy is 1 eV or more lies 1.00 eV higher.", "Direct absorption that is under 1 per μm, but can still matter in a thick piece, begins at the least direct gap of 1.93 eV.", "Some polarisation reaches 1 per μm at 2.32 eV, and at 2.55 eV all of them do, a spread of 0.23 eV. By axis, it is first reached at 2.32 eV along a, 2.55 eV along b and 2.44 eV along c.", "Up to 9 eV, the mean ε₂, smoothed by 0.1 eV, has peaks of 8.7 at 5.5 eV and 8.8 at 6.9 eV.", "Light of 589 nm lies above the direct gap, so the index there is the real part of a complex one, which we haven't tested and which can change fast with the wavelength. The mean index rises by 0.2451 from 656 to 486 nm, for an Abbe number of 8.4, which doesn't count, since the crystal absorbs at or near those wavelengths.", "Sunlight (AM1.5G) offers 16.3 mA/cm² above the band gap of 1.93 eV, of which a film 500 nm thick on a mirror, with no reflection at its front, absorbs 8.5. With only the radiative loss of a perfect absorber with that gap, a film's efficiency would be 12.7%."]}, "run_times": {"this_property": ["HSE06 single point (28 atoms, 48 k-points): 2.0 min on 16 vCPUs (Intel Xeon).", "r²SCAN single point with independent-particle optics (28 atoms, 48 k-points, 333 bands, k·p interpolation between the k-points): 7.5 min on 4 vCPUs (Intel Xeon).", "r²SCAN single point with independent-particle optics (28 atoms, 48 k-points, 1 k-point for the optics, 95 empty bands): 2.1 min on 4 vCPUs (Intel Xeon).", "Together these used 70 vCPU-minutes."]}}